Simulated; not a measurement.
{"formula": "TbCd", "space_group": "Pm-3m", "property": "Bader charges", "method": {"name": "r²SCAN, with Bader's analysis of the density", "program": "our DFT code", "known_error": "In our tests on ten compounds of lanthanides with 4f in the core, our DFT code's charge on the lanthanide was 0.03 to 0.08 e higher than VASP's, and no other element's differed by more."}, "notes": ["A Bader charge is not an oxidation state: in a salt it's usually smaller, and in an alloy it also counts how the atoms share the space.", "Our own script averages the atoms' charges, and gives any maximum of the density on a bond between two like atoms of a non-metal or metalloid to those atoms.", "Electrons between the atoms, as in an electride, count as an atom's unless the density has a maximum there.", "The remaining notes are on the crystal's structure and ground state.", "Tb is calculated as trivalent, with its 4f electrons held in the core, so their moment and levels are left out. Its PAW file is pslibrary's, regenerated with an added f projector that was set by agreement with VASP."], "caution": "The crystal's structure or ground state is in some doubt; see the notes after the results.", "values": {"mean_charges_e": {"Tb": 1.35, "Cd": -1.35}, "mean_basin_volumes_Å3": {"Tb": 20.5, "Cd": 31.8}}, "structure": {"cell": {"a": 3.738}, "sites": [["Tb", "1a", 0, 0, 0], ["Cd", "1b", 0.5, 0.5, 0.5]], "relaxed_in": "r²SCAN", "starting_structure": "a measured one from the Crystallography Open Database"}, "ground_state": {"method": "r²SCAN", "program": "our DFT code", "energy_above_hull_meV_per_atom": 0, "magnetic_order_without_4f_moments": "ferromagnetic", "kind_of_order_is_decided_in_this_method": false}, "notes_on_the_results": {"notes": ["The remaining notes are on the crystal's structure and ground state.", "DFT often gives a metal weak moments, outside its 4f shells, that the real one lacks, so this one's may not be real."]}, "run_times": {"this_property": ["Our DFT code, r²SCAN single point with Bader charges (2 atoms, 4,394 k-points, spin-polarised): 26 s on 4 vCPUs (AMD EPYC)."]}}